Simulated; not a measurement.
{"series": "CH3CH(CH3)OH* → CH3C(CH3)OH* + H*, on the clean faces of conductors", "what_changes": "the face", "about": "These values are gathered from the members' own records, and the series may have further members that aren't given here. A pair of members is compared in the methods that have both. The methods disagree on it if two put it in opposite orders, each by more than any stated margin, and it's otherwise too close to tell if one is within that margin. Signs are counted likewise. A percentage is null where the mean size is within the margin. Agreement between methods doesn't show that they're right.", "quantities": [{"quantity": "the reaction's energy, in eV", "methods_and_checks": ["Plane-wave PAW DFT. rev-vdW-DF2 made the structures and vibrations, from starts that learned potentials proposed, and r²SCAN+rVV10, optB88-vdW and RPBE are single points on those structures. optB88-vdW is close kin to rev-vdW-DF2, so their agreement shows little, and RPBE has no dispersion, so it binds large fragments too weakly. A star marks what is adsorbed. Each fragment is alone in its cell on a clean face, where a film that grows is crowded and rough. Energies are electronic, with no zero-point energy unless they say so. Against 9 binding energies of H, O and small molecules on Ru, Rh and Ir, derived from measurements, the mean absolute error was 0.33 eV (29% of the mean size) in rev-vdW-DF2, 0.49 (43%) in r²SCAN+rVV10, 0.33 (29%) in optB88-vdW and 0.29 (25%) in RPBE. In rev-vdW-DF2, all of them were too strong. RPBE's error is mostly that of NH₃ and two alkanes, which it binds too weakly or not at all. In rev-vdW-DF2, 7 differences between them of over 0.2 eV (0.61 on average) were 25% off, and 100% had the right sign. So rev-vdW-DF2 missed our pass mark (0.2 eV and 25%, with differences under 50% off and 85% right in sign). Trends between faces are barely tested. No measured case had a halogen, a precursor or a large ligand, or was on Mo or a compound."], "members": [{"member": "Co(0001)", "rev-vdW-DF2": 0.24, "r²SCAN+rVV10": 0.3, "optB88-vdW": 0.32, "RPBE": 0.75}, {"member": "Cu(111)", "rev-vdW-DF2": 0.96, "r²SCAN+rVV10": 0.82, "optB88-vdW": 1.02, "RPBE": 1.34}, {"member": "Ir(111)", "rev-vdW-DF2": -0.17, "r²SCAN+rVV10": -0.3, "optB88-vdW": -0.1, "RPBE": 0.25}, {"member": "Mo(110)", "rev-vdW-DF2": -0.2, "r²SCAN+rVV10": -0.26, "optB88-vdW": -0.16, "RPBE": 0.18}, {"member": "Ni(111)", "rev-vdW-DF2": 0.13, "r²SCAN+rVV10": 0.15, "optB88-vdW": 0.2, "RPBE": 0.59}, {"member": "Pt(111)", "rev-vdW-DF2": -0.25, "r²SCAN+rVV10": -0.39, "optB88-vdW": -0.16, "RPBE": 0.1}, {"member": "Rh(111)", "rev-vdW-DF2": -0.11, "r²SCAN+rVV10": -0.23, "optB88-vdW": -0.02, "RPBE": 0.32}, {"member": "Ru(0001)", "rev-vdW-DF2": -0.14, "r²SCAN+rVV10": -0.24, "optB88-vdW": -0.03, "RPBE": 0.33}, {"member": "W(110)", "rev-vdW-DF2": -0.31, "r²SCAN+rVV10": -0.45, "optB88-vdW": -0.24, "RPBE": 0.08}], "agreement": {"margin": 0.05, "all methods but RPBE": {"on_each_member's_sign": {"agree": 7, "disagree": 0, "too_close_to_tell": 2}, "on_each_pair's_order": {"agree": 30, "disagree": 0, "too_close_to_tell": 6}}, "all methods": {"on_each_member's_sign": {"agree": 3, "disagree": 6}, "on_each_pair's_order": {"agree": 29, "disagree": 0, "too_close_to_tell": 7}}, "r²SCAN+rVV10 against rev-vdW-DF2": {"on_each_member's_sign": {"agree": 9, "disagree": 0}, "on_each_pair's_order": {"agree": 30, "disagree": 0, "too_close_to_tell": 6}, "mean_difference": -0.0833, "mean_absolute_difference_as_percent_of_the_mean_size": 36.3, "mean_absolute_difference_in_changes_between_members_as_percent_of_their_mean_size": 20.2}, "optB88-vdW against rev-vdW-DF2": {"on_each_member's_sign": {"agree": 7, "disagree": 0, "too_close_to_tell": 2}, "on_each_pair's_order": {"agree": 32, "disagree": 0, "too_close_to_tell": 4}, "mean_difference": 0.0756, "mean_absolute_difference_as_percent_of_the_mean_size": 27.1, "mean_absolute_difference_in_changes_between_members_as_percent_of_their_mean_size": 5.8}, "RPBE against rev-vdW-DF2": {"on_each_member's_sign": {"agree": 3, "disagree": 6}, "on_each_pair's_order": {"agree": 31, "disagree": 0, "too_close_to_tell": 5}, "mean_difference": 0.421, "mean_absolute_difference_as_percent_of_the_mean_size": 151.0, "mean_absolute_difference_in_changes_between_members_as_percent_of_their_mean_size": 15.3}}}, {"quantity": "the barrier, as the rise from the reactants to the highest of them, the top and the products, in eV", "methods_and_checks": ["Plane-wave PAW DFT. rev-vdW-DF2 made the structures and vibrations, from starts that learned potentials proposed, and r²SCAN+rVV10, optB88-vdW and RPBE are single points on those structures. optB88-vdW is close kin to rev-vdW-DF2, so their agreement shows little, and RPBE has no dispersion, so it binds large fragments too weakly. A star marks what is adsorbed. Each fragment is alone in its cell on a clean face, where a film that grows is crowded and rough. Energies are electronic, with no zero-point energy unless they say so. Against 15 barriers of small molecules on Ru, Rh, Ir and NiAl, derived from measurements (three are those of functionals that match molecular beams, one of them RPBE), the mean absolute error was 0.41 eV (46% of the mean size) in rev-vdW-DF2, 0.50 (55%) in r²SCAN+rVV10, 0.35 (39%) in optB88-vdW and 0.16 (18%) in RPBE. On average rev-vdW-DF2 put the 7 from the gas 0.56 eV (77%) too low, the 5 splittings on the surface 0.29 eV (31%) too low and the 3 recombinations 0.28 eV (22%) too high. In rev-vdW-DF2, 29 differences between them of over 0.2 eV (0.87 on average) were 58% off, and 86% had the right sign. So rev-vdW-DF2 missed our pass mark (0.2 eV and 25%, with differences under 50% off and 85% right in sign). RPBE met it. Trends between faces are barely tested. No measured case had a halogen, a precursor or a large ligand, or was on Mo or a silicide."], "members": [{"member": "Co(0001)", "rev-vdW-DF2": 0.98, "r²SCAN+rVV10": 1.06, "optB88-vdW": 1.07, "RPBE": 1.4}, {"member": "Cu(111)", "note": "The saddle's mode hardly changes the reacting C–H distance, so it's mainly another motion, such as a turn, a slide or an approach to the slab.", "rev-vdW-DF2": 1.33, "r²SCAN+rVV10": 1.33, "optB88-vdW": 1.39, "RPBE": 1.42}, {"member": "Ir(111)", "rev-vdW-DF2": 0.8, "r²SCAN+rVV10": 0.85, "optB88-vdW": 0.86, "RPBE": 0.94}, {"member": "Mo(110)", "rev-vdW-DF2": 0.88, "r²SCAN+rVV10": 0.92, "optB88-vdW": 0.95, "RPBE": 1.1}, {"member": "Ni(111)", "rev-vdW-DF2": 0.91, "r²SCAN+rVV10": 1.09, "optB88-vdW": 0.99, "RPBE": 1.13}, {"member": "Pt(111)", "note": "Further bonds part past its top.", "rev-vdW-DF2": 0.49, "r²SCAN+rVV10": 0.53, "optB88-vdW": 0.54, "RPBE": 0.55}, {"member": "Rh(111)", "rev-vdW-DF2": 0.79, "r²SCAN+rVV10": 0.76, "optB88-vdW": 0.88, "RPBE": 1.1}, {"member": "Ru(0001)", "rev-vdW-DF2": 0.81, "r²SCAN+rVV10": 0.78, "optB88-vdW": 0.92, "RPBE": 1.16}, {"member": "W(110)", "rev-vdW-DF2": 0.85, "r²SCAN+rVV10": 0.83, "optB88-vdW": 0.95, "RPBE": 1.17}], "agreement": {"margin": 0.05, "all methods but RPBE": {"on_each_member's_sign": {"agree": 9, "disagree": 0}, "on_each_pair's_order": {"agree": 26, "disagree": 1, "too_close_to_tell": 9}}, "all methods": {"on_each_member's_sign": {"agree": 9, "disagree": 0}, "on_each_pair's_order": {"agree": 22, "disagree": 4, "too_close_to_tell": 10}}, "r²SCAN+rVV10 against rev-vdW-DF2": {"on_each_member's_sign": {"agree": 9, "disagree": 0}, "on_each_pair's_order": {"agree": 28, "disagree": 0, "too_close_to_tell": 8}, "mean_difference": 0.0344, "mean_absolute_difference_as_percent_of_the_mean_size": 6.0, "mean_absolute_difference_in_changes_between_members_as_percent_of_their_mean_size": 32.0}, "optB88-vdW against rev-vdW-DF2": {"on_each_member's_sign": {"agree": 9, "disagree": 0}, "on_each_pair's_order": {"agree": 27, "disagree": 0, "too_close_to_tell": 9}, "mean_difference": 0.0789, "mean_absolute_difference_as_percent_of_the_mean_size": 9.1, "mean_absolute_difference_in_changes_between_members_as_percent_of_their_mean_size": 10.4}, "RPBE against rev-vdW-DF2": {"on_each_member's_sign": {"agree": 9, "disagree": 0}, "on_each_pair's_order": {"agree": 23, "disagree": 1, "too_close_to_tell": 12}, "mean_difference": 0.237, "mean_absolute_difference_as_percent_of_the_mean_size": 27.2, "mean_absolute_difference_in_changes_between_members_as_percent_of_their_mean_size": 63.3}}}]}